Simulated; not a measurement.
{"material": "amorphous SiO₂/largely crystalline HfO₂ with an oxide layer of 75% Tb and 25% P", "family": "dipole layers between amorphous silica and largely crystalline hafnia", "design": {"dopant": "Tb", "codopant": "P", "share": 25}, "added_cations_1e14_per_cm2": {"P": 1.81, "Tb": 5.44}, "method": "Learned potentials made this structure. NEP89 quenched the two films, and PET-MAD relaxed them, and then, with every mass set to 25 u, melted the middle of the stack at 5000 K, held it at 3200 K for 4.5 ps, cooled it to 1400 K in 9 ps and then to 100 K, and relaxed it. r²SCAN in our DFT code at 500 eV (PAW, Γ point, dipole correction) then relaxed it for up to 12 steps, towards 0.12 eV/Å. Atoms tagged 0 stayed where the potentials put them, and those tagged 2 moved as one body. The undoped stacks' and crystalline oxides' values were calculated beforehand in our DFT code, with the same PAW files. A threshold shift is the vacuum step of a blank, which is the same stack with a layer of HfO₂, less this stack's. The learned potential is poor for open 4f shells, so it melted Y in place of Tb, and only the DFT relaxation tells the two apart. There Tb is trivalent, with its 4f electrons held in the core, so their levels are left out of the gap. In trials with P alone, no chain of bonds joined the silica to the hafnia in 3 of 16 cells. The shift of such a cell is that of two separate faces with the oxide between them, and not of a bonded gate stack.", "check_against_measurements": "This method missed its check: for six elements, differences between mean shifts were 0.32 V off, where 0.25 was allowed and predicting no change gives 0.44. That supports a large change's direction, and not its size. The other quantities are unchecked. No measured shift was compared for P. No measured shift was compared for Tb.", "limits": "There is no silicon channel, gate metal or fixed charge, and the layer was put at the interface by hand. The potentials have no explicit long-range electrostatics. PET-MAD's energies favour large dipoles more than r²SCAN's do, so it probably exaggerates differences between layers. The slab's free faces can set its gap. The melt's height is fixed by an assumed volume for each oxide, which the added thickness mostly repeats.", "note": "This is one small glass. Its step scatters from glass to glass by 0.6 to 1.2 V, depending on the layer, so only the mean of many is a prediction. A state's shares are as our DFT code divides it among the atoms, and another division would give other shares.", "caution": "Some of these results are doubtful; see the notes after them.", "zero_of_the_shifts": "The blank only adds HfO₂ to HfO₂, which should shift nothing, yet its vacuum step lies 0.26 ± 0.05 V from that of the stack with no layer, for an unknown cause. So the zero of these shifts is unsure by about that much, and those from the blank were mostly more negative than the measured ones.", "threshold_shift_of_all_cells_V": {"mean": -0.314, "standard_error": 0.079, "cells": 126, "mean_from_the_stack_with_no_layer": -0.048}, "r2SCAN": {"vacuum_step_hafnia_less_silica_eV": -0.413, "slab_gap_eV": 4.3, "highest_filled_state_shares": {"Si": 0.0, "O": 0.95, "Hf": 0.05, "Tb": 0.0, "P": 0.0}, "lowest_empty_state_shares": {"Si": 0.11, "O": 0.62, "Hf": 0.14, "Tb": 0.13, "P": 0.01}, "threshold_shift_V": -1.192, "largest_force_left_eV_per_angstrom": 0.052, "dopants": {"P": {"effective_coordination_number": 3.96, "oxygen_bond_angstrom": 1.542, "share_of_its_oxygens_on_Si": 0.0, "share_of_its_oxygens_on_Hf": 0.5}, "Tb": {"effective_coordination_number": 5.16, "oxygen_bond_angstrom": 2.279, "share_of_its_oxygens_on_Si": 0.28, "share_of_its_oxygens_on_Hf": 0.56}}, "Si_O_Si_bridges": 44, "oxygens_on_one_Si": 8, "O_O_bonds": 0}, "structure_from_the_learned_potentials": {"cell_angstrom": [10.5, 10.5, 30.0], "elements": "Si Si O O Si O O Si O Si Si Si O O O O Si Si O O O O Si O O O O O Si O Si O O O O O Si O Si O Si O O O O O O O O O Si O Si Si Si Si O Si O O O O O Si Si O O O O O O Si O Hf O Hf O O O O O O O O O Hf O Hf Hf O O O O O O Hf Hf O Hf Hf O O O O O O Hf Hf O Hf Hf Hf O O Hf O Hf O O Hf O Hf O O Hf Hf O Hf O O O O O O Hf O O O O Hf O Hf O O Tb O O P O P Tb O O O Tb O Tb O O O Tb Tb O O O O", "tags": "0110000100011010001011010101101001010110101110000001011100011110110101012221211111212112122112121111211222211121222122222222121122211122112211111111111111111111111111", "positions_angstrom": [[4.136, 7.156, 6.543], [8.169, 8.984, 13.248], [7.852, 2.354, 11.132], [8.192, 3.64, 8.861], [0.783, 10.255, 6.194], [3.46, 0.611, 9.227], [5.888, 6.121, 8.761], [2.767, 6.649, 11.058], [10.328, 5.417, 8.139], [1.398, 2.364, 6.688], [1.23, 7.497, 6.114], [6.875, 1.488, 16.557], [2.712, 7.027, 12.645], [1.045, 3.868, 6.264], [2.832, 2.666, 10.504], [9.166, 0.664, 9.06], [3.33, 0.616, 7.619], [4.938, 7.411, 9.158], [5.187, 3.625, 11.208], [4.761, 0.127, 7.08], [5.73, 0.739, 11.74], [6.926, 0.432, 17.78], [5.347, 4.935, 7.739], [3.068, 5.058, 10.955], [4.253, 4.158, 8.648], [6.669, 8.727, 13.935], [7.31, 9.97, 7.296], [9.512, 7.179, 9.87], [9.186, 6.633, 11.411], [4.71, 5.647, 6.423], [8.64, 3.602, 10.417], [0.608, 2.029, 8.069], [0.932, 1.259, 5.559], [0.99, 0.739, 10.31], [3.703, 7.352, 8.101], [1.505, 6.823, 10.046], [5.804, 9.42, 7.364], [3.062, 0.268, 11.739], [5.668, 9.692, 14.827], [8.168, 1.87, 6.914], [10.423, 1.611, 9.466], [9.794, 10.191, 6.791], [8.053, 0.103, 12.722], [6.588, 2.612, 13.26], [4.038, 2.181, 13.165], [0.265, 6.257, 5.67], [1.03, 7.616, 7.743], [5.348, 8.243, 6.296], [2.071, 10.156, 7.213], [5.714, 8.797, 8.868], [7.937, 3.423, 7.287], [10.141, 2.953, 10.34], [8.584, 0.428, 7.538], [2.553, 1.074, 10.445], [3.883, 3.883, 10.235], [5.196, 3.364, 12.837], [6.418, 3.913, 7.111], [10.377, 4.962, 6.577], [2.784, 7.264, 5.686], [4.206, 7.361, 10.598], [8.206, 7.834, 12.051], [8.559, 5.076, 11.127], [1.82, 9.446, 14.934], [0.256, 6.779, 8.908], [4.354, 0.651, 12.597], [6.897, 7.316, 17.418], [2.973, 2.084, 6.99], [10.39, 6.493, 12.442], [0.846, 8.879, 5.343], [3.041, 0.558, 16.372], [8.918, 4.305, 6.332], [7.158, 1.404, 12.237], [3.556, 0.278, 24.593], [10.176, 7.275, 23.129], [6.042, 2.026, 22.829], [0.542, 5.478, 20.352], [6.04, 5.525, 22.836], [4.569, 7.426, 20.883], [10.014, 1.922, 18.853], [8.876, 6.331, 16.367], [2.164, 4.049, 20.644], [5.781, 5.581, 19.63], [0.791, 9.024, 22.837], [7.686, 3.074, 19.362], [0.788, 5.526, 22.842], [2.017, 5.568, 16.86], [4.96, 8.659, 15.808], [2.263, 2.026, 24.221], [6.06, 0.081, 19.528], [8.804, 3.774, 24.598], [8.765, 2.031, 22.633], [9.693, 9.351, 18.719], [10.096, 0.221, 20.925], [3.518, 2.033, 22.637], [7.63, 0.457, 20.645], [10.176, 3.776, 23.126], [3.206, 2.239, 20.529], [0.545, 5.067, 18.339], [3.63, 2.321, 17.403], [8.938, 2.042, 20.542], [6.041, 9.025, 22.834], [3.672, 6.726, 18.23], [9.977, 3.803, 20.998], [3.516, 9.024, 22.64], [3.554, 3.775, 24.595], [8.762, 5.525, 22.641], [2.262, 5.524, 24.226], [3.223, 9.117, 20.511], [4.56, 9.242, 18.824], [8.844, 9.004, 20.494], [2.262, 9.024, 24.224], [0.801, 0.3, 19.12], [8.805, 0.278, 24.588], [8.803, 7.276, 24.599], [7.511, 9.024, 24.222], [9.892, 7.242, 20.88], [10.179, 0.276, 23.12], [6.363, 3.774, 24.647], [3.513, 5.525, 22.639], [7.513, 2.026, 24.218], [3.553, 7.275, 24.594], [4.929, 0.276, 23.123], [6.366, 0.278, 24.647], [1.113, 3.774, 24.653], [3.677, 5.477, 20.349], [7.511, 5.524, 24.224], [6.402, 0.536, 15.296], [5.87, 3.75, 18.898], [1.116, 0.277, 24.647], [1.113, 7.278, 24.657], [6.363, 7.276, 24.65], [8.249, 2.258, 16.321], [4.667, 0.105, 21.04], [2.165, 0.417, 20.741], [4.925, 3.775, 23.122], [8.765, 9.022, 22.639], [4.777, 3.676, 20.957], [2.077, 6.723, 20.497], [0.791, 2.027, 22.834], [4.926, 7.273, 23.123], [2.792, 3.66, 16.203], [5.567, 7.428, 18.956], [6.986, 8.632, 19.817], [2.206, 1.824, 18.695], [9.204, 3.585, 17.656], [1.01, 7.408, 16.635], [0.608, 0.096, 16.749], [7.376, 6.1, 16.576], [3.818, 4.1, 18.526], [1.659, 0.315, 15.613], [3.054, 8.572, 16.998], [4.524, 4.579, 13.65], [7.234, 4.814, 17.462], [9.332, 8.752, 14.368], [1.035, 7.216, 14.106], [5.657, 2.579, 16.902], [9.698, 8.538, 16.679], [3.182, 6.672, 15.544], [4.845, 1.823, 19.164], [1.98, 9.169, 18.889], [4.796, 6.769, 14.243], [2.297, 3.541, 14.182], [1.1, 5.143, 15.039], [1.412, 1.521, 14.713], [4.481, 10.1, 13.783], [6.537, 5.982, 15.318]]}, "structure_after_r2SCAN": {"cell_angstrom": [10.5, 10.5, 30.0], "elements": "Si Si O O Si O O Si O Si Si Si O O O O Si Si O O O O Si O O O O O Si O Si O O O O O Si O Si O Si O O O O O O O O O Si O Si Si Si Si O Si O O O O O Si Si O O O O O O Si O Hf O Hf O O O O O O O O O Hf O Hf Hf O O O O O O Hf Hf O Hf Hf O O O O O O Hf Hf O Hf Hf Hf O O Hf O Hf O O Hf O Hf O O Hf Hf O Hf O O O O O O Hf O O O O Hf O Hf O O Tb O O P O P Tb O O O Tb O Tb O O O Tb Tb O O O O", "tags": "0110000100011010001011010101101001010110101110000001011100011110110101012221211111212112122112121111211222211121222122222222121122211122112211111111111111111111111111", "positions_angstrom": [[4.136, 7.156, 6.543], [8.104, 8.961, 13.112], [7.816, 2.33, 11.097], [8.192, 3.64, 8.861], [0.783, 10.255, 6.194], [3.46, 0.611, 9.227], [5.888, 6.121, 8.761], [2.752, 6.625, 10.994], [10.328, 5.417, 8.139], [1.398, 2.364, 6.688], [1.23, 7.497, 6.114], [6.737, 1.558, 16.192], [2.666, 7.022, 12.545], [1.045, 3.868, 6.264], [2.749, 2.654, 10.48], [9.166, 0.664, 9.06], [3.33, 0.616, 7.619], [4.938, 7.411, 9.158], [5.128, 3.526, 11.156], [4.761, 0.127, 7.08], [5.693, 0.697, 11.718], [6.784, 0.52, 17.426], [5.347, 4.935, 7.739], [3.025, 5.033, 10.9], [4.253, 4.158, 8.648], [6.64, 8.676, 13.83], [7.31, 9.97, 7.296], [9.468, 7.19, 9.786], [9.104, 6.626, 11.31], [4.71, 5.647, 6.423], [8.604, 3.589, 10.416], [0.608, 2.029, 8.069], [0.932, 1.259, 5.559], [0.96, 0.713, 10.291], [3.703, 7.352, 8.101], [1.494, 6.825, 10.009], [5.804, 9.42, 7.364], [3.017, 0.223, 11.698], [5.605, 9.607, 14.707], [8.168, 1.87, 6.914], [10.411, 1.618, 9.467], [9.794, 10.191, 6.791], [8.025, 0.084, 12.633], [6.548, 2.621, 13.201], [4.016, 2.081, 13.166], [0.265, 6.257, 5.67], [1.03, 7.616, 7.743], [5.348, 8.243, 6.296], [2.071, 10.156, 7.213], [5.714, 8.797, 8.868], [7.937, 3.423, 7.287], [10.12, 2.951, 10.359], [8.584, 0.428, 7.538], [2.518, 1.051, 10.429], [3.84, 3.841, 10.208], [5.116, 3.3, 12.801], [6.418, 3.913, 7.111], [10.377, 4.962, 6.577], [2.784, 7.264, 5.686], [4.215, 7.328, 10.592], [8.118, 7.829, 11.905], [8.463, 5.075, 11.07], [1.68, 9.494, 14.538], [0.256, 6.779, 8.908], [4.312, 0.563, 12.569], [7.052, 7.309, 17.067], [2.973, 2.084, 6.99], [10.332, 6.458, 12.281], [0.846, 8.879, 5.343], [2.896, 0.618, 15.93], [8.918, 4.305, 6.332], [7.109, 1.39, 12.206], [3.378, 0.332, 24.171], [9.998, 7.329, 22.707], [5.864, 2.08, 22.407], [0.385, 5.54, 19.984], [5.862, 5.579, 22.414], [4.431, 7.494, 20.429], [9.839, 1.97, 18.44], [8.805, 6.029, 15.96], [2.015, 4.11, 20.238], [5.585, 5.675, 19.149], [0.613, 9.078, 22.415], [7.492, 3.11, 18.965], [0.611, 5.58, 22.42], [2.004, 5.532, 16.616], [4.946, 8.615, 15.762], [2.085, 2.08, 23.799], [5.871, 0.134, 19.139], [8.627, 3.828, 24.176], [8.588, 2.085, 22.212], [9.513, 9.405, 18.351], [9.912, 0.274, 20.517], [3.34, 2.087, 22.215], [7.445, 0.488, 20.254], [9.998, 3.83, 22.704], [3.017, 2.285, 20.122], [0.44, 5.112, 17.988], [3.478, 2.327, 16.99], [8.756, 2.094, 20.12], [5.863, 9.079, 22.412], [3.484, 6.775, 17.838], [9.803, 3.85, 20.57], [3.339, 9.078, 22.218], [3.376, 3.829, 24.174], [8.585, 5.579, 22.219], [2.084, 5.578, 23.804], [3.045, 9.154, 20.116], [4.361, 9.302, 18.439], [8.64, 9.071, 20.101], [2.084, 9.078, 23.802], [0.617, 0.352, 18.724], [8.627, 0.332, 24.166], [8.625, 7.329, 24.177], [7.333, 9.078, 23.8], [9.713, 7.299, 20.46], [10.001, 0.33, 22.699], [6.186, 3.828, 24.225], [3.335, 5.579, 22.217], [7.335, 2.08, 23.796], [3.375, 7.329, 24.172], [4.751, 0.33, 22.701], [6.188, 0.331, 24.225], [0.935, 3.828, 24.231], [3.527, 5.563, 19.942], [7.333, 5.578, 23.802], [6.264, 0.541, 14.974], [5.683, 3.801, 18.514], [0.938, 0.33, 24.225], [0.935, 7.332, 24.235], [6.185, 7.33, 24.228], [8.102, 2.323, 15.909], [4.478, 0.186, 20.634], [1.98, 0.477, 20.337], [4.747, 3.829, 22.7], [8.587, 9.076, 22.217], [4.62, 3.744, 20.517], [1.923, 6.795, 20.107], [0.613, 2.081, 22.412], [4.748, 7.327, 22.701], [2.664, 3.666, 15.803], [5.42, 7.508, 18.441], [6.799, 8.689, 19.359], [2.04, 1.869, 18.28], [9.066, 3.675, 17.242], [0.848, 7.401, 16.361], [0.507, 0.084, 16.403], [7.293, 6.026, 16.203], [3.62, 4.191, 18.058], [1.485, 0.35, 15.228], [2.803, 8.654, 16.656], [4.391, 4.557, 13.482], [7.021, 4.79, 17.096], [9.277, 8.681, 14.194], [0.921, 7.261, 13.966], [5.497, 2.618, 16.499], [9.436, 8.336, 16.464], [3.013, 6.753, 15.247], [4.647, 1.885, 18.756], [1.766, 9.187, 18.548], [4.625, 6.792, 13.942], [2.049, 3.598, 13.804], [0.975, 5.156, 14.793], [1.175, 1.556, 14.349], [4.401, 9.871, 13.627], [6.408, 6.0, 14.986]]}, "notes_on_the_results": {"known_limit": "Where our DFT code holds a lanthanide's 4f shell in the core, it uses pslibrary's PAW files with an added f projector. That projector was set by agreement with VASP, so a repeat in VASP isn't wholly independent. "}, "run_times": ["melt and quench of 2 cells with the learned potential PET-MAD, 64 runs (166 atoms): 2,420 to 5,360 s each on 4 vCPUs (AMD EPYC, Intel Xeon).", "r²SCAN relaxation in our DFT code, 128 runs (166 atoms): 146 to 1,028 s each on 16 vCPUs (AMD EPYC, Intel Xeon).", "HSE06 single point in our DFT code, 4 runs (166 atoms): 544 to 955 s each on 16 vCPUs (AMD EPYC, Intel Xeon)."]}